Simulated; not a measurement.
{"formula": "CaNiTi2O6", "space_group": "C2/c", "property": "relaxed structure and formation energy", "method": {"name": "r²SCAN+U (U = 2.4 eV on Ni and 1.4 eV on Ti)", "program": "dft", "known_error": "On oxides and halides with a U in our tests, it missed measured formation enthalpies by 0.03 eV per atom and volumes by 1% on average. Its competing phases and elements may have used any of our builds. Put on one zero, their energies agreed within 0.13 meV per atom in nine of ten, but about one magnetic run in fifty ended in another state."}, "notes": ["The hull is built from a list of measured and predicted phases of these elements, in the same method. Most of those were relaxed by a learned potential and then loosely by DFT, which in a few left the potential's cell as it was.", "The energies of the metals with a U, and of O₂, F₂ and Cl₂, each have a shift that is fitted to measured formation enthalpies.", "A label such as O1 counts that element's sites, in the structure's order.", "The formation energy is relative to fcc Ca, Ni's fitted energy, Ti's fitted energy and O₂'s fitted energy.", "Our list of phases has no other structure of this formula, so none was compared.", "In our tests on oxides of divalent Mn or Ni, the gap in r²SCAN with a U was mostly too narrow, by up to 1.8 eV.", "r²SCAN+U can choose the wrong magnetic order, or give one to a crystal that really has none."], "caution": "Some of these results are doubtful; see the notes after them.", "structure": {"cell": {"a": 10.968, "b": 8.862, "c": 5.397, "beta": 113.33}, "sites": [["Ca", "4e", 0, 0.1874, 0.25], ["Ni", "4e", 0, 0.5726, 0.25], ["Ti", "8f", 0.2311, 0.103, 0.8646], ["O", "8f", 0.1048, 0.4045, 0.1596], ["O", "8f", 0.1373, 0.0046, 0.0466], ["O", "8f", 0.1532, 0.2822, 0.7548]], "relaxed_in": "r²SCAN+U (U = 2.4 eV on Ni and 1.4 eV on Ti)", "before_relaxation": {"source": "a calculated one from the Open Quantum Materials Database", "space_group": "C2/c", "cell": {"a": 10.293, "b": 8.779, "c": 5.555, "beta": 105.8}, "sites": [["Ca", "4e", 0, 0.1913, 0.25], ["Ni", "4e", 0, 0.5786, 0.25], ["Ti", "8f", 0.2151, 0.1005, 0.779], ["O", "8f", 0.1009, 0.4009, 0.1249], ["O", "8f", 0.1311, 0.0308, 0.0157], ["O", "8f", 0.1426, 0.2792, 0.6632]]}}, "values": {"formation_energy_eV_per_atom": -2.906, "energy_above_hull_meV_per_atom": 63, "band_gap_eV": 3.27, "gap_is_direct": false, "least_direct_gap_eV": 3.29, "density_g_per_cm3": 4.01, "volume_Å3_per_atom": 12.04, "magnetic_order": "ferromagnetic", "kind_of_order_is_decided_in_this_method": false, "net_moment_μB_per_formula_unit": 2.0, "dimensions_of_bonding": 3, "is_polar": false, "nearest_neighbours_Å": {"Ti–O": 1.79, "Ni–O": 2.05, "Ca–O": 2.39}, "neighbours": {"Ca": "8 O (4 at 2.39 to 2.41 and 4 at 2.71 to 2.72 Å)", "Ni": "6 O (2 at 2.05, 2 at 2.06 and 2 at 2.11 Å) [NiO₆ octahedron, angles 80 to 105°]", "Ti": "5 O (4 at 1.79 to 1.89 and 1 at 2.19 Å)", "O1": "1 Ti at 1.86 Å, 2 Ni at 2.05 and 2.06 Å and 1 Ca at 2.39 Å", "O2": "2 Ti at 1.88 and 1.89 Å (120° apart) and 2 Ca at 2.41 and 2.72 Å", "O3": "2 Ti at 1.79 and 2.19 Å, 1 Ni at 2.11 Å and 1 Ca at 2.71 Å"}, "shortest_distances_of_other_pairs_Å": {"Ni–Ti": 2.87, "Ti–Ti": 2.93, "Ni–Ni": 2.99, "Ca–Ti": 3.37, "Ca–Ni": 3.41}, "lowest_mixture_of_other_formulas": [{"formula": "CaTiO3", "space_group": "Pnma", "share_of_atoms": 0.5, "formation_energy_eV_per_atom": -3.455, "structure_is_from": "the Materials Project"}, {"formula": "NiTiO3", "space_group": "R-3", "share_of_atoms": 0.5, "formation_energy_eV_per_atom": -2.482, "structure_is_from": "the Materials Project"}], "energy_above_that_mixture_meV_per_atom": 63}, "notes_on_the_results": {"notes": ["DFT reaches this structure both by itself and after a learned potential has taken the relaxation's first steps. No distortion of lower symmetry was looked for, except any that an order of spins or orbitals brings, so the crystal may be unstable against one.", "The crystal's relaxation moved far from the starting structure.", "Through its 8 O, Ca shares edges with 2 Ca, 3 Ni and 4 Ti, and corners with 6 Ti. Through its 6 O, Ni shares edges with 3 Ca, 2 Ni and 2 Ti, and corners with 4 Ti. Through its 5 O, Ti shares edges with 2 Ca, 1 Ni and 1 Ti, and corners with 3 Ca, 2 Ni and 2 Ti (Ti–O–Ti 120°).", "The magnetic order is undecided, since the lowest states are too close to rank with confidence.", "Occupations of the d shells' natural orbitals, out of 1 for each spin, with U = 2.4 eV on Ni and 1.4 eV on Ti: Ni, majority 1.00 × 2, 0.99 × 3 and minority 1.00 × 2, 0.99, 0.16, 0.14; Ti, 0.29, 0.28, 0.24, 0.17 × 2 in both spins.", "The band gap is indirect, from a point near k = (0.44, 0.03, −0.01) to the zone-boundary point k = (0.5, 0.5, 0). Both edges of the gap belong to the majority spin. The least direct gap within one spin lies at the zone-boundary point k = (0.5, 0.5, 0). Here k is in the reciprocal axes of the conventional cell."]}, "run_times": {"relaxation_and_ground_state": ["The learned potential PET-OMat, first guess at the structure, which DFT may not use (20 atoms): 11 s on 4 vCPUs (AMD EPYC).", "r²SCAN+U single point, 8 runs (20 atoms): from 10 s (45 k-points, light settings) to 26 s (45 k-points, spin-polarised, light settings) on 4 vCPUs (AMD EPYC), summing to 2.6 min.", "r²SCAN+U single point, 21 runs (spin-polarised): from 8 s (20 atoms, 60 k-points, light settings) to 3.2 min (80 atoms, 64 k-points) on 16 vCPUs (AMD EPYC), summing to 11 min.", "r²SCAN+U relaxation, 4 runs (20 atoms, spin-polarised): from 10 s (45 k-points, 2 steps) to 26 s (36 k-points, 14 steps) on 16 vCPUs (AMD EPYC), summing to 68 s.", "r²SCAN+U single point with band energies, 3 runs (20 atoms, 256 k-points, spin-polarised): from 27 s (bands at 30 k-points) to 41 s (bands at 107 k-points) on 16 vCPUs (AMD EPYC), summing to 99 s.", "Together these used 3.8 vCPU-hours."]}}